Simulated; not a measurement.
{"formula": "Ca3CoIn3Sn2", "space_group": "P-62m", "property": "electric field gradients and quadrupole couplings", "method": {"name": "r²SCAN", "program": "dft", "known_error": "In our tests on 74 crystals, none a known magnet or with a U, 83 quadrupole couplings lay typically 10% from the measured ones, but small ones can be far off, and in four salts with nearly degenerate d orbitals Fe's Mössbauer splittings were mostly 1.6 to 3 times too large."}, "notes": ["The gradients are for atoms at rest. Vzz is the tensor's principal value of largest size. A coupling is the size of eQVzz/h, for the isotope's tabulated quadrupole moment Q (Stone, IAEA, INDC(NDS)-0833, 2021).", "Spin–orbit coupling is left out, which can move the gradients at and beside In and Sn. In our tests it moved some heavy elements' by next to nothing, and Bi's in Bi₂Se₃ by over half.", "The gradients are those of the magnetic state, whose order, uneven filling of the orbitals or slight distortion can give a site a gradient or an asymmetry that the structure's symmetry forbids. Where it makes a site's atoms differ, the largest is given. An NQR line leaves out the hyperfine field of that order, which would split it.", "The remaining notes are on the crystal's structure and ground state.", "r²SCAN puts the magnetic metals Cr, Fe and Co too low in energy beside many of their compounds, so one that has been made can seem unstable, most of all where that element is among its competing phases."], "caution": "Some of these results are doubtful; see the notes after them.", "values": {"sites": {"Ca": {"Vzz_1e21_V_per_m2": 0.88, "asymmetry": 0.43, "isotope": "43Ca", "quadrupole_coupling_size_MHz": 0.864, "highest_NQR_line_MHz": 0.182}, "Co": {"Vzz_1e21_V_per_m2": 5.88, "asymmetry": 0.02, "isotope": "59Co", "quadrupole_coupling_size_MHz": 59.8, "highest_NQR_line_MHz": 12.8}, "In": {"Vzz_1e21_V_per_m2": -8.48, "asymmetry": 0.3, "Vzz_axis": "along c", "isotope": "115In", "quadrupole_coupling_size_MHz": 158, "highest_NQR_line_MHz": 26.2}, "Sn": {"Vzz_1e21_V_per_m2": 3.76, "asymmetry": 0.02}}}, "structure": {"cell": {"a": 8.078, "c": 3.939}, "sites": [["Ca", "3f", 0.3857, 0, 0], ["Co", "1a", 0, 0, 0], ["In", "3g", 0.7661, 0, 0.5], ["Sn", "2d", "1/3", "2/3", 0.5]], "relaxed_in": "r²SCAN", "starting_structure": "a calculated one from the Alexandria database"}, "ground_state": {"method": "r²SCAN", "program": "dft", "energy_above_hull_meV_per_atom": 121, "magnetic_order": "antiferromagnetic"}, "notes_on_the_results": {"notes": ["By Löwdin's projections, In's p orbital along the axis of Vzz holds 0.84 electrons, and the two across it 0.68 each on average. These counts move charge from anions to cations, so they compare only between sites with like neighbours, and to about 0.03 electron. In our tests an imbalance of under 0.2 electron followed the gradient poorly.", "At Ca, Co and Sn, a coarser mesh of k-points may change the gradient by up to a quarter, or by 0.04 × 10²¹ V/m² where it is small.", "The remaining notes are on the crystal's structure and ground state.", "Only some starts reach its moments, and DFT often gives such a metal moments that the real one lacks, so this one's may not be real."]}, "run_times": {"this_property": ["r²SCAN single point with electric field gradients, 2 runs (18 atoms, spin-polarised): 32 s (200 k-points) and 3.2 min (432 k-points) on 16 vCPUs.", "r²SCAN single point (18 atoms, 200 k-points, spin-polarised): 97 s on 16 vCPUs (Intel Xeon).", "Together these used 86 vCPU-minutes."]}}